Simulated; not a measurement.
{"formula": "AcAuSbH", "space_group": "P3m1", "property": "orbital make-up of the electronic states", "method": {"name": "r²SCAN, with Löwdin's projections of the states", "program": "our DFT code", "known_error": "In our tests on 61 crystals, our DFT code and VASP agreed within 0.05 eV on a centre and 1 point on a share nine times in ten, but another choice of orbitals often changes a share by 10 to 60% of itself, and typically moves a centre by 0.1 eV, or by 0.3 for an early metal's d and 0.7 for a metal's p."}, "notes": ["Our DFT code projects the states on free atoms' orbitals, made orthogonal by Löwdin's method, and our own script averages over energy, so counts and shares are approximate.", "A shell's centre is the mean energy of the middle 80% of its filled states, over all its element's atoms, and its marks are the means around their 10% and 90% points. Its count includes its share of the bonds, so a formally empty shell has one too.", "Energies are from the valence-band top, and states are counted down to −12 eV, or −17 for Ac 6d, Sb 5s and Sb 5p. A shell may have gaps between its marks, so its centre is a mean and needn't be a level. Weight in a distant band can pull a mark far out, and the centre too.", "The shares of the highest filled and the lowest empty state are means over any states that are degenerate with them. Those within 0.3 eV can differ, since a flatter band nearby can outweigh that state.", "The rest of the states lies in shells that aren't named, such as most elements' outer s, or in no orbital, as between the atoms. Most metals' empty p shells aren't projected on, so their neighbours' counts and shares take in part of that weight.", "The d shell of Ac is wide enough to take in part of the neighbours' states, so its weight in the filled states can be too high.", "The f shell of Ac is empty in the free atom, so its count is mixed in from other states, and its weight in the filled states depends much on the projection.", "r²SCAN puts the empty f levels of Ac too low, so their share of the lowest empty states can be too high.", "These states are calculated without spin–orbit coupling, which would split Au 5d and Sb 5p, and could mix or swap the make-up of the band edges.", "The remaining notes are on the crystal's structure and ground state.", "With spin–orbit coupling a gap in r²SCAN is usually too narrow, so it needn't be nearer the real one than the gap without."], "caution": "The crystal's structure or ground state is in some doubt; see the notes after the results.", "structure": {"cell": {"a": 4.639, "c": 4.831}, "sites": [["Ac", "1a", 0, 0, 0], ["Au", "1b", "1/3", "2/3", 0.4103], ["Sb", "1c", "2/3", "1/3", 0.5557], ["H", "1b", "1/3", "2/3", 0.0407]], "relaxed_in": "r²SCAN", "starting_structure": "a calculated one from the Alexandria database"}, "values": {"filled_shells": {"Ac 6d": {"electrons_per_atom": 2.1, "centre_eV": -3.56, "lower_mark_eV": null, "upper_mark_eV": -1.1}, "Ac 5f": {"electrons_per_atom": 0.5, "centre_eV": -3.35, "lower_mark_eV": -8.5, "upper_mark_eV": -0.9}, "Au 5d": {"electrons_per_atom": 9.6, "centre_eV": -5.31, "lower_mark_eV": -6.5, "upper_mark_eV": -3.4}, "Sb 5s": {"electrons_per_atom": 1.5, "centre_eV": -9.88, "lower_mark_eV": -10.6, "upper_mark_eV": -5.7}, "Sb 5p": {"electrons_per_atom": 3.7, "centre_eV": -3.04, "lower_mark_eV": -6.1, "upper_mark_eV": -1.1}, "H 1s": {"electrons_per_atom": 1.1, "centre_eV": -5.41, "lower_mark_eV": -7.4, "upper_mark_eV": -1.3}}, "shares_within_0.3_eV_of_the_valence_band_top_percent": {"Sb 5p": 56, "Au 5d": 15, "Ac 5f": 14, "Ac 6d": 11, "H 1s": 1, "the rest": 4}, "shares_within_0.3_eV_of_the_conduction_band_bottom_percent": {"Ac 6d": 35, "Sb 5p": 23, "Ac 5f": 12, "Sb 5s": 11, "Au 5d": 3, "H 1s": 1, "the rest": 15}, "shares_of_the_highest_filled_state_percent": {"Sb 5p": 62, "Ac 5f": 17, "Au 5d": 16, "Ac 6d": 2, "the rest": 3}, "shares_of_the_lowest_empty_state_percent": {"Sb 5p": 29, "Ac 6d": 27, "Ac 5f": 14, "Sb 5s": 11, "Au 5d": 2, "H 1s": 1, "the rest": 16}}, "ground_state": {"method": "r²SCAN", "program": "our DFT code", "energy_above_hull_meV_per_atom": 0, "magnetic_order": "none"}, "notes_on_the_results": {"notes": ["Part of Ac 6d lies far down, among the s bands, which pull its lower mark down to −8.8 eV, so that isn't given as a value.", "The remaining notes are on the crystal's structure and ground state.", "Without spin–orbit coupling, a narrow gap in r²SCAN of a compound of Sb, Te, Hg or Tl can be too wide as well as too narrow."]}, "run_times": {"this_property": ["Our DFT code, r²SCAN single point with density of states (4 atoms, 294 k-points, 2,352-point k-mesh for the density of states): 53 s on 4 vCPUs (Intel Xeon)."]}}